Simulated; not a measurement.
{"material": "Pt on ZnTe(110)", "family": "semiconductors under one contact", "design": {"semiconductor": "ZnTe", "face": "(110)", "contact": "Pt"}, "name": "Pt on ZnTe(110)", "semiconductor": "ZnTe", "semiconductor_face": "(110)", "contact": "Pt", "contact_structure": "fcc", "contact_space_group": "Fm-3m", "spin": "none, so any magnetic order is left out", "terminating_element": null, "segregated_element": null, "method": "Periodic cells of alternating semiconductor and contact, each with two interfaces and its own orientation of the contact, which takes the strain. The learned potential PET-MAD chose each cell's endings and arrangement. Our DFT code then relaxed all but the semiconductor's middle in r²SCAN (PAW, 480 eV). A barrier joins r²SCAN's Fermi level to the bulk's HSE06 band edges through the electrostatic potential in that middle, with spin–orbit coupling in the valence edge. It and the interface energy are means of the cell's two interfaces. The interface energy is against the bulk semiconductor and the strained contact, whose strain energy is the learned potential's, at the chemical potentials given, which are in the middle of any range that is left free, and against the pure element for any added atoms. That with no reservoir has each cell at the potentials that favour it least, of those that the two crystals allow. A relaxation has settled once its forces are under 0.12 eV/Å and the next step promises under 0.03 eV, or once they are under 0.35 eV/Å and two steps have gained under 0.03 eV.", "check_against_measurements": {"summary": "The calculated electron barriers were compared with 84 published values, for cleanly laid metals and a few silicides on 16 semiconductors, and their difference between two semiconductors under one contact was 0.42 eV off (root mean square), or 0.38 eV without two partly finished cases. Diamond, SiC, GaN and ZnO were then set aside, as their barriers had been 0.6 to 1.2 eV off in separate checks of changing the contact, and on the other eleven it was 0.30 eV off, against 0.58 eV for predicting none, with barriers that were 0.16 eV too low on average, and nearly 0.4 eV on ZnS, ZnTe and CdTe. The difference between two contacts on one III–V crystal was worse than predicting none, and so was that between two nitrides or other such compounds on Si or Ge. On Ge, counting a later comparison, six of the seven contacts that were calculated under 0.35 eV measure 0.49 to 0.60. The ordered alloys, InAs, GaSb, AlSb, AlP, BP, BAs, BeTe, CdSe, the polar faces of CdS, compound contacts on any of these but Si and Ge, hole barriers, interface energies and the effect of changing the face are unchecked.", "properties": {"electron barrier": {"bar": "missed, with an error in a change of 0.42 eV, against a bar of 0.40 and 1.50 for predicting no change, once two partly finished cases are counted", "least_change_taken_as_resolved": "0.45 eV"}}, "failed": {"a barrier's change between two contacts on one III–V crystal": "an error in a change of 0.22 eV, against a bar of 0.40 and 0.17 for predicting no change", "a barrier's change between two nitrides or other such compounds on Si or Ge": "an error in a change of 0.36 eV, against a bar of 0.40 and 0.26 for predicting no change"}}, "notes": ["every interface is clean and at 0 K; the search lets the outer 3 to 4 Å of each crystal mix, which for a reactive metal can take up most or all of the contact, as that may be only 11 Å thick", "the search is short and can miss the lowest arrangement, and the barriers have no image lowering or band bending", "the k-mesh is shifted to leave out the zone's centre, so states at a band's very edge aren't sampled; a negative barrier means that the Fermi level lies in the band, and its size is rough", "VASP supplied the band edges' small steps from the k-mesh to the true extrema, and the spin–orbit shift"], "caution": "Some of these results are doubtful; see the notes after them.", "electron_barrier_eV": 1.33, "hole_barrier_eV": 0.63, "hse06_band_gap_eV": 1.96, "interface_energy_J_per_m2": 0.44, "interface_energy_with_no_reservoir_J_per_m2": 0.46, "values_are": "means over the cells", "cells_without_a_result": 0, "barrier_standard_error_eV": 0.14, "barrier_standard_error_is": "from these cells' scatter", "chemical_potentials_against_the_elements_eV": {"Zn": -0.57, "Te": -0.57, "Pt": 0.0}, "cells": [{"contact_face": "(100)", "contact_strains_percent": [4.1, -1.8], "area_angstrom2": 79.3, "formula": "Pt68Te42Zn42", "electron_barrier_eV": 1.7, "hole_barrier_eV": 0.26, "interface_energy_J_per_m2": 0.42, "k_mesh": [4, 2, 1], "largest_force_eV_per_angstrom": 0.047, "relaxation_settled": true, "thickest_mixed_layer_angstrom": 0.3, "contact_atoms": 68, "contact_atoms_over_3.6_angstrom_from_the_semiconductors": 42, "structure_from_the_learned_potential": {"lattice_angstrom": [[0.0, 6.115, 0.0], [-12.971, 0.0, 0.0], [2.163, -3.054, 43.62]], "species": ["Pt", "Pt", "Pt", "Pt", "Pt", "Pt", "Pt", "Pt", "Pt", "Pt", "Zn", "Pt", "Pt", "Pt", "Pt", "Pt", "Pt", "Pt", "Pt", "Pt", "Te", "Zn", "Te", "Zn", "Zn", "Te", "Te", "Te", "Te", "Zn", "Zn", "Te", "Zn", "Te", "Zn", "Zn", "Te", "Zn", "Te", "Te", "Zn", "Zn", "Te", "Te", "Te", "Te", "Zn", "Zn", "Zn", "Te", "Te", "Te", "Zn", "Zn", "Zn", "Te", "Te", "Te", "Zn", "Zn", "Zn", "Te", "Te", "Te", "Zn", "Zn", "Zn", "Te", "Te", "Te", "Zn", "Zn", "Zn", "Te", "Te", "Te", "Zn", "Zn", "Zn", "Te", "Zn", "Zn", "Te", "Te", "Zn", "Te", "Zn", "Zn", "Te", "Zn", "Te", "Zn", "Zn", "Te", "Te", "Te", "Te", "Zn", "Zn", "Te", "Zn", "Te", "Pt", "Pt", "Pt", "Pt", "Pt", "Pt", "Pt", "Pt", "Pt", "Zn", "Pt", "Pt", "Pt", "Pt", "Pt", "Pt", "Pt", "Pt", "Pt", "Pt", "Pt", "Pt", "Pt", "Pt", "Pt", "Pt", "Pt", "Pt", "Pt", "Pt", "Pt", "Pt", "Pt", "Pt", "Pt", "Pt", "Pt", "Pt", "Pt", "Pt", "Pt", "Pt", "Pt", "Pt", "Pt", "Pt", "Pt", "Pt", "Pt", "Pt"], "cartesian_positions_angstrom": [[-2.185, 4.662, -17.98], [-0.902, 2.203, -17.956], [-3.462, 0.999, -17.946], [-12.477, 5.863, -17.912], [-4.863, 3.447, -17.876], [-9.946, 0.955, -17.862], [-7.403, 2.216, -17.832], [-11.249, 3.373, -17.866], [-6.085, 5.933, -17.84], [-8.66, 4.628, -17.777], [-9.46, 2.702, -16.018], [-0.322, 3.975, -16.006], [-4.034, 5.369, -15.99], [-2.834, 2.834, -15.928], [-1.544, 0.367, -15.908], [-7.988, 0.523, -15.849], [-11.943, 1.614, -15.862], [-10.544, 5.149, -15.839], [-6.753, 4.045, -15.77], [-5.385, 1.596, -15.772], [-12.537, 5.692, -14.28], [-0.913, 2.373, -14.232], [-4.663, 3.695, -14.184], [-3.421, 0.874, -14.186], [-7.334, 2.122, -14.089], [-8.651, 4.882, -14.055], [-2.054, 1.621, -12.001], [-10.725, 1.782, -11.931], [-6.408, 1.428, -11.804], [-8.681, 0.25, -11.485], [-12.799, 0.302, -11.484], [-4.342, 4.73, -9.918], [-6.385, 3.115, -9.741], [-0.011, 4.559, -9.699], [-2.32, 3.16, -9.69], [-10.786, 3.069, -9.646], [-8.632, 4.568, -9.626], [-4.332, 6.038, -7.646], [-2.184, 1.534, -7.588], [-6.453, 1.548, -7.568], [-0.026, 6.129, -7.55], [-8.608, 0.043, -7.524], [-10.814, 1.507, -7.528], [0.0, 4.586, -5.405], [-8.647, 4.586, -5.405], [-4.324, 4.586, -5.405], [-10.809, 3.057, -5.405], [-6.486, 3.057, -5.405], [-2.162, 3.057, -5.405], [-10.809, 1.529, -3.243], [-6.486, 1.529, -3.243], [-2.162, 1.529, -3.243], [-8.647, 0.0, -3.243], [-4.324, 0.0, -3.243], [0.0, 0.0, -3.243], [-8.647, 4.586, -1.081], [-4.324, 4.586, -1.081], [0.0, 4.586, -1.081], [-6.486, 3.057, -1.081], [-2.162, 3.057, -1.081], [-10.809, 3.057, -1.081], [-6.486, 1.529, 1.081], [-2.162, 1.529, 1.081], [-10.809, 1.529, 1.081], [-4.324, 0.0, 1.081], [0.0, 0.0, 1.081], [-8.647, 0.0, 1.081], [-4.324, 4.586, 3.243], [0.0, 4.586, 3.243], [-8.647, 4.586, 3.243], [-2.162, 3.057, 3.243], [-10.809, 3.057, 3.243], [-6.486, 3.057, 3.243], [-2.162, 1.529, 5.405], [-10.809, 1.529, 5.405], [-6.486, 1.529, 5.405], [0.0, 0.0, 5.405], [-8.647, 0.0, 5.405], [-4.324, 0.0, 5.405], [-8.652, 4.562, 7.527], [-6.447, 3.098, 7.526], [-10.835, 3.071, 7.552], [-4.292, 4.603, 7.566], [-0.022, 4.588, 7.586], [-2.17, 2.979, 7.647], [-6.473, 1.503, 9.623], [-8.628, 0.008, 9.646], [-0.154, 0.1, 9.688], [-10.82, 1.5, 9.698], [-4.226, 0.055, 9.738], [-2.18, 1.665, 9.916], [-6.516, 3.303, 11.48], [-10.642, 3.359, 11.487], [-4.244, 4.477, 11.798], [-8.563, 4.832, 11.93], [-12.871, 4.674, 11.996], [-6.5, 1.829, 14.064], [-5.166, 5.164, 14.086], [-1.266, 3.928, 14.188], [-2.511, 0.636, 14.188], [-11.735, 5.433, 14.23], [-10.385, 2.64, 14.281], [-3.227, 4.649, 15.774], [-4.607, 0.978, 15.771], [-8.393, 2.101, 15.843], [-9.789, 4.678, 15.862], [-5.831, 3.584, 15.854], [-12.36, 3.43, 15.908], [-0.679, 5.894, 15.929], [-1.879, 2.31, 15.993], [-11.142, 0.919, 16.005], [-7.297, 5.767, 16.022], [-6.509, 1.576, 17.781], [-3.934, 2.875, 17.842], [-9.097, 0.32, 17.864], [-5.249, 5.277, 17.839], [-2.712, 0.392, 17.876], [-7.793, 4.019, 17.861], [-10.325, 2.81, 17.912], [-1.31, 4.06, 17.948], [-11.721, 5.264, 17.956], [-0.032, 1.609, 17.98], [-8.43, 2.19, 19.856], [-7.151, 5.883, 19.826], [-5.86, 3.441, 19.83], [-11.039, 1.001, 19.876], [-9.719, 4.653, 19.864], [-2.017, 2.201, 19.854], [-0.698, 5.883, 19.89], [-12.336, 3.439, 19.901], [-4.603, 1.001, 19.82], [-3.286, 4.671, 19.855], [-9.08, 0.372, 21.811], [-7.77, 4.051, 21.811], [-6.498, 1.607, 21.812], [-11.678, 5.279, 21.81], [-10.381, 2.83, 21.811], [-2.645, 0.378, 21.811], [-1.348, 4.035, 21.81], [-0.045, 1.601, 21.81], [-5.217, 5.285, 21.811], [-3.937, 2.834, 21.811], [-9.711, 4.652, 23.756], [-8.422, 2.187, 23.764], [-7.141, 5.882, 23.796], [-12.33, 3.437, 23.719], [-11.032, 1.0, 23.744], [-3.278, 4.671, 23.766], [-2.009, 2.201, 23.768], [-0.69, 5.882, 23.729], [-5.851, 3.441, 23.793], [-4.594, 0.999, 23.802]]}, "structure_relaxed_in_r2scan": {"lattice_angstrom": [[0.0, 6.115, 0.0], [-12.971, 0.0, 0.0], [2.16, -3.051, 43.557]], "species": ["Pt", "Pt", "Pt", "Pt", "Pt", "Pt", "Pt", "Pt", "Pt", "Pt", "Zn", "Pt", "Pt", "Pt", "Pt", "Pt", "Pt", "Pt", "Pt", "Pt", "Te", "Zn", "Te", "Zn", "Zn", "Te", "Te", "Te", "Te", "Zn", "Zn", "Te", "Zn", "Te", "Zn", "Zn", "Te", "Zn", "Te", "Te", "Zn", "Zn", "Te", "Te", "Te", "Te", "Zn", "Zn", "Zn", "Te", "Te", "Te", "Zn", "Zn", "Zn", "Te", "Te", "Te", "Zn", "Zn", "Zn", "Te", "Te", "Te", "Zn", "Zn", "Zn", "Te", "Te", "Te", "Zn", "Zn", "Zn", "Te", "Te", "Te", "Zn", "Zn", "Zn", "Te", "Zn", "Zn", "Te", "Te", "Zn", "Te", "Zn", "Zn", "Te", "Zn", "Te", "Zn", "Zn", "Te", "Te", "Te", "Te", "Zn", "Zn", "Te", "Zn", "Te", "Pt", "Pt", "Pt", "Pt", "Pt", "Pt", "Pt", "Pt", "Pt", "Zn", "Pt", "Pt", "Pt", "Pt", "Pt", "Pt", "Pt", "Pt", "Pt", "Pt", "Pt", "Pt", "Pt", "Pt", "Pt", "Pt", "Pt", "Pt", "Pt", "Pt", "Pt", "Pt", "Pt", "Pt", "Pt", "Pt", "Pt", "Pt", "Pt", "Pt", "Pt", "Pt", "Pt", "Pt", "Pt", "Pt", "Pt", "Pt", "Pt", "Pt"], "cartesian_positions_angstrom": [[-2.194, 4.659, -17.993], [-0.911, 2.212, -17.965], [-3.465, 0.987, -17.942], [-12.492, 5.855, -17.93], [-4.851, 3.455, -17.89], [-9.957, 0.958, -17.877], [-7.395, 2.222, -17.849], [-11.241, 3.373, -17.886], [-6.094, 5.926, -17.85], [-8.647, 4.635, -17.784], [-9.448, 2.719, -16.028], [-0.319, 3.973, -16.022], [-4.037, 5.368, -15.982], [-2.822, 2.837, -15.938], [-1.548, 0.379, -15.936], [-7.98, 0.544, -15.863], [-11.937, 1.612, -15.9], [-10.536, 5.177, -15.862], [-6.765, 4.055, -15.763], [-5.395, 1.595, -15.823], [-12.546, 5.705, -14.305], [-0.925, 2.397, -14.215], [-4.661, 3.666, -14.212], [-3.401, 0.862, -14.18], [-7.304, 2.098, -14.062], [-8.653, 4.905, -14.058], [-2.049, 1.626, -11.978], [-10.738, 1.787, -11.95], [-6.406, 1.408, -11.776], [-8.697, 0.275, -11.454], [-12.802, 0.308, -11.449], [-4.343, 4.731, -9.924], [-6.385, 3.118, -9.731], [-0.007, 4.553, -9.691], [-2.319, 3.182, -9.644], [-10.783, 3.056, -9.651], [-8.637, 4.563, -9.632], [-4.34, 6.028, -7.642], [-2.188, 1.525, -7.59], [-6.454, 1.547, -7.572], [-0.024, 6.131, -7.542], [-8.609, 0.041, -7.52], [-10.815, 1.508, -7.536], [0.0, 4.586, -5.405], [-8.647, 4.586, -5.405], [-4.324, 4.586, -5.405], [-10.809, 3.057, -5.405], [-6.486, 3.057, -5.405], [-2.162, 3.057, -5.405], [-10.809, 1.529, -3.243], [-6.486, 1.529, -3.243], [-2.162, 1.529, -3.243], [-8.647, 0.0, -3.243], [-4.324, 0.0, -3.243], [0.0, 0.0, -3.243], [-8.647, 4.586, -1.081], [-4.324, 4.586, -1.081], [0.0, 4.586, -1.081], [-6.486, 3.057, -1.081], [-2.162, 3.057, -1.081], [-10.809, 3.057, -1.081], [-6.486, 1.529, 1.081], [-2.162, 1.529, 1.081], [-10.809, 1.529, 1.081], [-4.324, 0.0, 1.081], [0.0, 0.0, 1.081], [-8.647, 0.0, 1.081], [-4.324, 4.586, 3.243], [0.0, 4.586, 3.243], [-8.647, 4.586, 3.243], [-2.162, 3.057, 3.243], [-10.809, 3.057, 3.243], [-6.486, 3.057, 3.243], [-2.162, 1.529, 5.405], [-10.809, 1.529, 5.405], [-6.486, 1.529, 5.405], [0.0, 0.0, 5.405], [-8.647, 0.0, 5.405], [-4.324, 0.0, 5.405], [-8.654, 4.566, 7.538], [-6.448, 3.096, 7.523], [-10.834, 3.072, 7.544], [-4.294, 4.603, 7.574], [-0.027, 4.581, 7.592], [-2.18, 2.969, 7.644], [-6.478, 1.503, 9.635], [-8.626, -0.004, 9.655], [-0.158, 0.12, 9.649], [-10.82, 1.497, 9.696], [-4.226, 0.057, 9.735], [-2.183, 1.67, 9.925], [-6.54, 3.331, 11.455], [-10.649, 3.365, 11.458], [-4.251, 4.464, 11.784], [-8.58, 4.841, 11.955], [-12.865, 4.684, 11.993], [-6.501, 1.854, 14.078], [-5.14, 5.147, 14.076], [-1.247, 3.922, 14.2], [-2.51, 0.613, 14.234], [-11.744, 5.458, 14.234], [-10.392, 2.653, 14.324], [-3.239, 4.655, 15.845], [-4.62, 0.994, 15.782], [-8.384, 2.123, 15.883], [-9.783, 4.675, 15.921], [-5.826, 3.605, 15.885], [-12.366, 3.441, 15.956], [-0.668, 5.898, 15.959], [-1.883, 2.313, 16.005], [-11.137, 0.92, 16.041], [-7.292, 5.78, 16.049], [-6.495, 1.581, 17.809], [-3.942, 2.871, 17.872], [-9.088, 0.321, 17.909], [-5.242, 5.282, 17.874], [-2.698, 0.401, 17.912], [-7.804, 4.02, 17.9], [-10.338, 2.803, 17.952], [-1.311, 4.049, 17.965], [-11.728, 5.275, 17.987], [-0.039, 1.607, 18.016], [-8.416, 2.184, 19.873], [-7.151, 5.875, 19.841], [-5.86, 3.434, 19.836], [-11.034, 0.989, 19.901], [-9.719, 4.652, 19.878], [-2.016, 2.21, 19.878], [-0.714, 5.875, 19.901], [-12.321, 3.431, 19.906], [-4.605, 1.004, 19.837], [-3.303, 4.672, 19.855], [-9.085, 0.371, 21.793], [-7.762, 4.035, 21.792], [-6.485, 1.595, 21.792], [-11.696, 5.265, 21.792], [-10.362, 2.831, 21.792], [-2.666, 0.366, 21.791], [-1.338, 4.041, 21.791], [-0.054, 1.6, 21.792], [-5.23, 5.281, 21.792], [-3.927, 2.84, 21.792], [-9.715, 4.652, 23.705], [-8.412, 2.185, 23.71], [-7.146, 5.876, 23.743], [-12.318, 3.432, 23.677], [-11.03, 0.989, 23.682], [-3.3, 4.674, 23.727], [-2.012, 2.212, 23.704], [-0.711, 5.876, 23.681], [-5.856, 3.436, 23.748], [-4.601, 1.006, 23.746]]}}, {"contact_face": "(111)", "contact_strains_percent": [3.5, 1.4], "area_angstrom2": 105.8, "formula": "Pt90Te52Zn52", "electron_barrier_eV": 1.33, "hole_barrier_eV": 0.63, "interface_energy_J_per_m2": 0.5, "rough_electron_barriers_at_the_semiconductors_upper_and_lower_faces_from_the_field_in_its_middle_eV": [1.23, 1.42], "depth_of_the_deepest_atom_whose_bonding_differs_from_the_bulks_angstrom": 4.2, "k_mesh": [4, 2, 1], "largest_force_eV_per_angstrom": 0.091, "relaxation_settled": true, "thickest_mixed_layer_angstrom": 2.5, "contact_atoms": 90, "contact_atoms_over_3.6_angstrom_from_the_semiconductors": 49, "structure_from_the_learned_potential": {"lattice_angstrom": [[-8.647, 0.0, 0.0], [-4.324, -12.229, 0.0], [-4.358, -5.354, 41.223]], "species": ["Pt", "Pt", "Pt", "Pt", "Pt", "Pt", "Pt", "Pt", "Pt", "Pt", "Pt", "Pt", "Pt", "Pt", "Pt", "Zn", "Zn", "Pt", "Pt", "Pt", "Pt", "Pt", "Pt", "Pt", "Pt", "Zn", "Pt", "Pt", "Pt", "Pt", "Te", "Te", "Zn", "Te", "Pt", "Pt", "Te", "Zn", "Te", "Te", "Te", "Zn", "Zn", "Te", "Zn", "Te", "Zn", "Te", "Te", "Zn", "Zn", "Te", "Zn", "Zn", "Te", "Zn", "Zn", "Te", "Te", "Zn", "Te", "Te", "Te", "Te", "Te", "Zn", "Zn", "Zn", "Zn", "Te", "Te", "Te", "Te", "Zn", "Zn", "Zn", "Zn", "Te", "Te", "Te", "Te", "Zn", "Zn", "Zn", "Zn", "Te", "Te", "Te", "Te", "Zn", "Zn", "Zn", "Zn", "Te", "Te", "Te", "Te", "Zn", "Zn", "Zn", "Zn", "Te", "Te", "Te", "Te", "Zn", "Zn", "Zn", "Zn", "Zn", "Zn", "Te", "Te", "Zn", "Zn", "Te", "Te", "Zn", "Zn", "Te", "Te", "Te", "Zn", "Te", "Pt", "Zn", "Pt", "Zn", "Te", "Te", "Te", "Zn", "Te", "Zn", "Pt", "Pt", "Pt", "Pt", "Pt", "Pt", "Pt", "Pt", "Pt", "Pt", "Pt", "Pt", "Pt", "Pt", "Zn", "Pt", "Pt", "Pt", "Pt", "Pt", "Pt", "Pt", "Pt", "Pt", "Pt", "Pt", "Pt", "Pt", "Pt", "Pt", "Pt", "Pt", "Pt", "Pt", "Pt", "Pt", "Pt", "Pt", "Pt", "Pt", "Pt", "Pt", "Pt", "Pt", "Pt", "Pt", "Pt", "Pt", "Pt", "Pt", "Pt", "Pt", "Pt", "Pt", "Pt", "Pt", "Pt", "Pt", "Pt", "Pt"], "cartesian_positions_angstrom": [[-2.867, -0.967, -18.268], [-1.417, -3.374, -18.261], [-7.24, -8.307, -18.214], [-8.658, -5.82, -18.224], [-7.2, -3.359, -18.245], [-4.367, -8.24, -18.204], [-5.725, -10.743, -18.18], [-4.294, -3.443, -18.263], [-5.784, -5.827, -18.218], [-10.136, -8.31, -18.184], [-2.895, -5.841, -18.192], [-5.724, -0.989, -18.187], [-8.676, -10.746, -18.165], [-8.567, -0.917, -18.181], [-11.532, -10.736, -18.132], [-5.864, -4.167, -16.144], [-2.718, -4.236, -16.096], [-1.367, -1.739, -16.061], [-7.146, -11.59, -16.007], [-5.863, -9.135, -15.971], [-4.171, -1.977, -16.022], [-10.158, -6.549, -15.976], [-7.118, -6.541, -15.977], [-11.627, -9.071, -15.935], [-8.603, -4.228, -15.962], [-4.292, -11.477, -15.91], [-8.634, -9.286, -15.866], [-10.213, -11.583, -15.873], [-4.349, -6.271, -15.838], [-7.082, -1.859, -15.834], [-8.643, -7.362, -14.068], [-4.483, -8.097, -14.06], [-10.27, -9.886, -14.001], [-5.284, -1.033, -13.96], [-2.71, -2.959, -13.91], [-1.332, -0.192, -13.898], [-8.712, -2.561, -13.858], [-4.451, -4.838, -13.762], [-6.594, -10.594, -12.165], [-6.454, -4.5, -12.0], [-2.349, -4.605, -11.855], [-4.382, -12.139, -11.741], [-8.652, -5.853, -11.721], [-10.857, -10.616, -11.628], [-8.642, -12.029, -11.528], [-4.347, -7.473, -9.901], [-6.45, -3.11, -9.771], [-8.614, -7.624, -9.746], [-8.632, -1.561, -9.714], [-6.349, -9.107, -9.716], [-2.154, -3.086, -9.706], [-4.31, -1.562, -9.655], [-10.906, -8.945, -9.542], [-4.344, -6.179, -7.625], [-6.484, -10.694, -7.593], [-8.65, -0.001, -7.56], [-8.625, -6.101, -7.559], [-6.472, -4.578, -7.564], [-2.171, -4.616, -7.55], [-8.65, -12.2, -7.534], [-10.819, -10.686, -7.548], [-8.647, -7.643, -5.405], [-4.324, -7.643, -5.405], [-4.324, -1.529, -5.405], [-8.647, -1.529, -5.405], [-6.486, -3.057, -5.405], [-2.162, -3.057, -5.405], [-6.486, -9.172, -5.405], [-10.809, -9.172, -5.405], [-6.486, -4.586, -3.243], [-2.162, -4.586, -3.243], [-6.486, -10.701, -3.243], [-10.809, -10.701, -3.243], [-8.647, -12.229, -3.243], [-4.324, -12.229, -3.243], [-4.324, -6.115, -3.243], [-8.647, -6.115, -3.243], [-4.324, -1.529, -1.081], [-8.647, -1.529, -1.081], [-4.324, -7.643, -1.081], [-8.647, -7.643, -1.081], [-6.486, -9.172, -1.081], [-10.809, -9.172, -1.081], [-2.162, -3.057, -1.081], [-6.486, -3.057, -1.081], [-6.486, -10.701, 1.081], [-10.809, -10.701, 1.081], [-2.162, -4.586, 1.081], [-6.486, -4.586, 1.081], [-4.324, -6.115, 1.081], [-8.647, -6.115, 1.081], [-4.324, -12.229, 1.081], [-8.647, -12.229, 1.081], [-4.324, -7.643, 3.243], [-8.647, -7.643, 3.243], [-8.647, -1.529, 3.243], [-4.324, -1.529, 3.243], [-2.162, -3.057, 3.243], [-6.486, -3.057, 3.243], [-10.809, -9.172, 3.243], [-6.486, -9.172, 3.243], [-2.162, -4.586, 5.405], [-6.486, -4.586, 5.405], [-10.809, -10.701, 5.405], [-6.486, -10.701, 5.405], [-4.324, -12.229, 5.405], [-8.647, -12.229, 5.405], [-8.647, -6.115, 5.405], [-4.324, -6.115, 5.405], [-10.721, -8.954, 7.35], [-6.641, -9.068, 7.467], [-4.363, -7.696, 7.531], [-4.296, -1.573, 7.535], [-2.126, -3.08, 7.59], [-6.488, -3.068, 7.598], [-8.639, -1.498, 7.6], [-8.658, -7.483, 7.684], [-4.325, -5.737, 9.25], [-8.514, -12.15, 9.507], [-6.64, -4.712, 9.637], [-2.011, -4.718, 9.638], [-10.617, -10.614, 9.671], [-4.326, -12.165, 9.687], [-6.444, -10.562, 9.744], [-11.617, -11.995, 11.785], [-6.054, -3.928, 11.996], [-10.206, -9.585, 12.017], [-2.612, -3.99, 12.005], [-8.592, -2.119, 12.008], [-4.358, -1.202, 12.042], [-8.768, -7.282, 12.042], [-7.42, -9.925, 12.139], [-4.365, -6.638, 12.141], [-4.309, -9.94, 12.212], [-4.324, -3.197, 13.768], [-5.874, -5.584, 13.958], [-2.87, -5.61, 13.997], [-7.186, -8.038, 14.009], [-8.696, -5.485, 14.018], [-7.238, -3.079, 14.028], [-1.487, -3.067, 14.017], [-8.716, -0.505, 14.062], [-5.869, -10.474, 14.086], [-5.853, -0.621, 14.088], [-2.895, -0.606, 14.086], [-4.311, -8.231, 14.12], [-10.151, -8.004, 14.19], [-8.732, -10.442, 14.208], [-11.435, -10.501, 14.247], [-5.795, -3.916, 16.207], [-2.938, -3.909, 16.22], [-7.229, -6.329, 16.291], [-4.383, -1.514, 16.3], [-1.479, -1.43, 16.306], [-4.37, -11.243, 16.353], [-8.689, -3.907, 16.294], [-4.362, -6.37, 16.313], [-5.837, -8.799, 16.338], [-7.253, -1.467, 16.333], [-10.146, -6.33, 16.337], [-11.568, -8.836, 16.374], [-7.276, -11.28, 16.388], [-10.157, -11.292, 16.409], [-8.679, -8.796, 16.417], [-11.602, -12.074, 18.589], [-5.84, -12.084, 18.6], [-8.712, -2.27, 18.546], [-8.692, -12.1, 18.612], [-2.94, -2.292, 18.53], [-10.136, -4.672, 18.544], [-5.812, -2.295, 18.527], [-4.359, -4.69, 18.52], [-2.909, -7.105, 18.56], [-7.247, -4.685, 18.531], [-5.808, -7.125, 18.519], [-4.38, -9.608, 18.57], [-8.682, -7.126, 18.558], [-7.243, -9.608, 18.587], [-10.148, -9.608, 18.592], [-8.707, -0.631, 20.799], [-2.948, -0.662, 20.801], [-1.482, -3.057, 20.788], [-5.833, -0.651, 20.771], [-4.381, -3.087, 20.793], [-2.906, -5.472, 20.804], [-7.263, -3.07, 20.767], [-5.783, -5.481, 20.76], [-4.353, -7.909, 20.707], [-8.69, -5.482, 20.766], [-7.213, -7.921, 20.741], [-5.818, -10.408, 20.78], [-10.13, -7.93, 20.757], [-8.692, -10.418, 20.77], [-11.583, -10.397, 20.776]]}, "structure_relaxed_in_r2scan": {"lattice_angstrom": [[-8.647, 0.0, 0.0], [-4.324, -12.229, 0.0], [-4.366, -5.333, 41.2]], "species": ["Pt", "Pt", "Pt", "Pt", "Pt", "Pt", "Pt", "Pt", "Pt", "Pt", "Pt", "Pt", "Pt", "Pt", "Pt", "Zn", "Zn", "Pt", "Pt", "Pt", "Pt", "Pt", "Pt", "Pt", "Pt", "Zn", "Pt", "Pt", "Pt", "Pt", "Te", "Te", "Zn", "Te", "Pt", "Pt", "Te", "Zn", "Te", "Te", "Te", "Zn", "Zn", "Te", "Zn", "Te", "Zn", "Te", "Te", "Zn", "Zn", "Te", "Zn", "Zn", "Te", "Zn", "Zn", "Te", "Te", "Zn", "Te", "Te", "Te", "Te", "Te", "Zn", "Zn", "Zn", "Zn", "Te", "Te", "Te", "Te", "Zn", "Zn", "Zn", "Zn", "Te", "Te", "Te", "Te", "Zn", "Zn", "Zn", "Zn", "Te", "Te", "Te", "Te", "Zn", "Zn", "Zn", "Zn", "Te", "Te", "Te", "Te", "Zn", "Zn", "Zn", "Zn", "Te", "Te", "Te", "Te", "Zn", "Zn", "Zn", "Zn", "Zn", "Zn", "Te", "Te", "Zn", "Zn", "Te", "Te", "Zn", "Zn", "Te", "Te", "Te", "Zn", "Te", "Pt", "Zn", "Pt", "Zn", "Te", "Te", "Te", "Zn", "Te", "Zn", "Pt", "Pt", "Pt", "Pt", "Pt", "Pt", "Pt", "Pt", "Pt", "Pt", "Pt", "Pt", "Pt", "Pt", "Zn", "Pt", "Pt", "Pt", "Pt", "Pt", "Pt", "Pt", "Pt", "Pt", "Pt", "Pt", "Pt", "Pt", "Pt", "Pt", "Pt", "Pt", "Pt", "Pt", "Pt", "Pt", "Pt", "Pt", "Pt", "Pt", "Pt", "Pt", "Pt", "Pt", "Pt", "Pt", "Pt", "Pt", "Pt", "Pt", "Pt", "Pt", "Pt", "Pt", "Pt", "Pt", "Pt", "Pt", "Pt", "Pt"], "cartesian_positions_angstrom": [[-2.872, -0.972, -18.277], [-1.412, -3.378, -18.261], [-7.247, -8.322, -18.204], [-8.636, -5.845, -18.19], [-7.185, -3.37, -18.25], [-4.357, -8.228, -18.201], [-5.721, -10.726, -18.21], [-4.282, -3.458, -18.246], [-5.76, -5.824, -18.2], [-10.103, -8.294, -18.184], [-2.881, -5.831, -18.178], [-5.714, -0.972, -18.2], [-8.668, -10.743, -18.179], [-8.561, -0.918, -18.204], [-11.527, -10.708, -18.16], [-5.845, -4.137, -16.134], [-2.697, -4.203, -16.08], [-1.39, -1.698, -16.095], [-7.124, -11.582, -16.028], [-5.834, -9.099, -15.994], [-4.166, -1.946, -16.033], [-10.193, -6.552, -15.963], [-7.059, -6.506, -15.953], [-11.614, -9.031, -15.957], [-8.62, -4.236, -15.989], [-4.316, -11.476, -15.986], [-8.634, -9.31, -15.895], [-10.24, -11.584, -15.888], [-4.325, -6.274, -15.833], [-7.087, -1.846, -15.854], [-8.623, -7.355, -14.115], [-4.47, -8.111, -14.052], [-10.283, -9.921, -14.015], [-5.334, -1.053, -13.982], [-2.78, -2.93, -13.868], [-1.4, -0.195, -13.884], [-8.755, -2.566, -13.904], [-4.437, -4.881, -13.739], [-6.606, -10.606, -12.143], [-6.46, -4.48, -12.024], [-2.357, -4.606, -11.848], [-4.411, -12.162, -11.748], [-8.656, -5.844, -11.736], [-10.88, -10.634, -11.63], [-8.648, -12.016, -11.479], [-4.346, -7.475, -9.892], [-6.45, -3.126, -9.779], [-8.608, -7.631, -9.767], [-8.63, -1.569, -9.714], [-6.335, -9.111, -9.692], [-2.149, -3.089, -9.704], [-4.314, -1.575, -9.64], [-10.905, -8.942, -9.549], [-4.345, -6.182, -7.625], [-6.481, -10.7, -7.586], [-8.646, -0.002, -7.564], [-8.624, -6.11, -7.573], [-6.473, -4.584, -7.564], [-2.169, -4.622, -7.55], [-8.656, -12.199, -7.534], [-10.818, -10.683, -7.551], [-8.647, -7.643, -5.405], [-4.324, -7.643, -5.405], [-4.324, -1.529, -5.405], [-8.647, -1.529, -5.405], [-6.486, -3.057, -5.405], [-2.162, -3.057, -5.405], [-6.486, -9.172, -5.405], [-10.809, -9.172, -5.405], [-6.486, -4.586, -3.243], [-2.162, -4.586, -3.243], [-6.486, -10.701, -3.243], [-10.809, -10.701, -3.243], [-8.647, -12.229, -3.243], [-4.324, -12.229, -3.243], [-4.324, -6.115, -3.243], [-8.647, -6.115, -3.243], [-4.324, -1.529, -1.081], [-8.647, -1.529, -1.081], [-4.324, -7.643, -1.081], [-8.647, -7.643, -1.081], [-6.486, -9.172, -1.081], [-10.809, -9.172, -1.081], [-2.162, -3.057, -1.081], [-6.486, -3.057, -1.081], [-6.486, -10.701, 1.081], [-10.809, -10.701, 1.081], [-2.162, -4.586, 1.081], [-6.486, -4.586, 1.081], [-4.324, -6.115, 1.081], [-8.647, -6.115, 1.081], [-4.324, -12.229, 1.081], [-8.647, -12.229, 1.081], [-4.324, -7.643, 3.243], [-8.647, -7.643, 3.243], [-8.647, -1.529, 3.243], [-4.324, -1.529, 3.243], [-2.162, -3.057, 3.243], [-6.486, -3.057, 3.243], [-10.809, -9.172, 3.243], [-6.486, -9.172, 3.243], [-2.162, -4.586, 5.405], [-6.486, -4.586, 5.405], [-10.809, -10.701, 5.405], [-6.486, -10.701, 5.405], [-4.324, -12.229, 5.405], [-8.647, -12.229, 5.405], [-8.647, -6.115, 5.405], [-4.324, -6.115, 5.405], [-10.716, -8.947, 7.337], [-6.643, -9.054, 7.447], [-4.357, -7.691, 7.523], [-4.289, -1.59, 7.521], [-2.117, -3.085, 7.607], [-6.495, -3.067, 7.615], [-8.636, -1.489, 7.608], [-8.656, -7.474, 7.686], [-4.323, -5.721, 9.228], [-8.468, -12.119, 9.446], [-6.644, -4.714, 9.64], [-2.008, -4.714, 9.655], [-10.587, -10.623, 9.669], [-4.281, -12.13, 9.698], [-6.405, -10.534, 9.737], [-11.518, -12.043, 11.781], [-6.03, -3.958, 12.005], [-10.215, -9.557, 12.002], [-2.636, -3.999, 12.025], [-8.59, -2.104, 12.028], [-4.406, -1.19, 12.011], [-8.786, -7.265, 12.078], [-7.432, -9.933, 12.131], [-4.389, -6.704, 12.122], [-4.268, -10.02, 12.238], [-4.326, -3.191, 13.79], [-5.853, -5.61, 13.975], [-2.912, -5.644, 14.004], [-7.21, -8.032, 14.023], [-8.71, -5.457, 14.058], [-7.224, -3.078, 14.033], [-1.503, -3.06, 14.046], [-8.712, -0.466, 14.065], [-5.897, -10.48, 14.076], [-5.854, -0.663, 14.129], [-2.911, -0.643, 14.077], [-4.307, -8.264, 14.119], [-10.156, -8.01, 14.222], [-8.73, -10.468, 14.216], [-11.401, -10.515, 14.278], [-5.811, -3.92, 16.213], [-2.948, -3.922, 16.227], [-7.252, -6.333, 16.303], [-4.381, -1.504, 16.309], [-1.48, -1.424, 16.31], [-4.387, -11.244, 16.35], [-8.701, -3.904, 16.311], [-4.378, -6.391, 16.308], [-5.862, -8.812, 16.325], [-7.273, -1.457, 16.343], [-10.157, -6.33, 16.34], [-11.6, -8.867, 16.376], [-7.282, -11.276, 16.391], [-10.159, -11.284, 16.434], [-8.694, -8.792, 16.41], [-11.612, -12.061, 18.599], [-5.843, -12.068, 18.594], [-8.711, -2.253, 18.532], [-8.703, -12.099, 18.612], [-2.936, -2.284, 18.506], [-10.16, -4.666, 18.532], [-5.807, -2.295, 18.508], [-4.363, -4.699, 18.502], [-2.926, -7.114, 18.546], [-7.242, -4.674, 18.518], [-5.821, -7.128, 18.51], [-4.401, -9.598, 18.563], [-8.695, -7.116, 18.552], [-7.256, -9.601, 18.577], [-10.165, -9.597, 18.588], [-8.714, -0.606, 20.791], [-2.943, -0.632, 20.804], [-1.482, -3.029, 20.768], [-5.843, -0.632, 20.778], [-4.369, -3.053, 20.753], [-2.894, -5.448, 20.796], [-7.252, -3.05, 20.745], [-5.778, -5.469, 20.75], [-4.354, -7.888, 20.708], [-8.686, -5.451, 20.744], [-7.232, -7.916, 20.73], [-5.82, -10.393, 20.784], [-10.121, -7.919, 20.747], [-8.694, -10.419, 20.768], [-11.586, -10.387, 20.787]]}}, {"contact_face": "(100)", "contact_strains_percent": [3.1, -5.6], "area_angstrom2": 105.8, "formula": "Pt98Te56Zn56", "electron_barrier_eV": 1.22, "hole_barrier_eV": 0.74, "interface_energy_J_per_m2": 0.4, "rough_electron_barriers_at_the_semiconductors_upper_and_lower_faces_from_the_field_in_its_middle_eV": [1.12, 1.33], "k_mesh": [4, 2, 1], "largest_force_eV_per_angstrom": 0.051, "relaxation_settled": true, "thickest_mixed_layer_angstrom": 2.4, "contact_atoms": 98, "contact_atoms_over_3.6_angstrom_from_the_semiconductors": 66, "structure_from_the_learned_potential": {"lattice_angstrom": [[4.324, 6.115, 0.0], [-12.971, 6.115, 0.0], [-1.24, -0.979, 44.389]], "species": ["Pt", "Pt", "Pt", "Pt", "Pt", "Pt", "Pt", "Pt", "Pt", "Pt", "Pt", "Pt", "Pt", "Pt", "Zn", "Pt", "Pt", "Pt", "Pt", "Pt", "Pt", "Pt", "Pt", "Pt", "Pt", "Pt", "Pt", "Pt", "Te", "Zn", "Zn", "Te", "Zn", "Te", "Zn", "Te", "Pt", "Te", "Te", "Te", "Te", "Zn", "Zn", "Zn", "Te", "Zn", "Te", "Te", "Te", "Zn", "Zn", "Zn", "Zn", "Zn", "Te", "Te", "Te", "Zn", "Te", "Zn", "Te", "Te", "Te", "Te", "Zn", "Zn", "Zn", "Zn", "Te", "Te", "Te", "Te", "Zn", "Zn", "Zn", "Zn", "Te", "Te", "Te", "Te", "Zn", "Zn", "Zn", "Zn", "Te", "Te", "Te", "Te", "Zn", "Zn", "Zn", "Zn", "Te", "Te", "Te", "Te", "Zn", "Zn", "Zn", "Zn", "Te", "Te", "Te", "Te", "Zn", "Zn", "Zn", "Zn", "Zn", "Te", "Zn", "Te", "Te", "Zn", "Te", "Zn", "Zn", "Zn", "Te", "Te", "Zn", "Zn", "Te", "Te", "Zn", "Zn", "Zn", "Te", "Te", "Te", "Te", "Te", "Te", "Te", "Zn", "Zn", "Zn", "Zn", "Zn", "Te", "Pt", "Pt", "Pt", "Pt", "Pt", "Pt", "Pt", "Pt", "Pt", "Pt", "Pt", "Pt", "Pt", "Pt", "Pt", "Pt", "Pt", "Pt", "Pt", "Pt", "Pt", "Pt", "Pt", "Pt", "Pt", "Pt", "Pt", "Pt", "Pt", "Pt", "Pt", "Pt", "Pt", "Pt", "Pt", "Pt", "Pt", "Pt", "Pt", "Pt", "Pt", "Pt", "Pt", "Pt", "Pt", "Pt", "Pt", "Pt", "Pt", "Pt", "Pt", "Pt", "Pt", "Pt", "Pt", "Pt", "Pt", "Pt", "Pt", "Pt", "Pt", "Pt", "Pt", "Pt", "Pt", "Pt", "Pt", "Pt", "Pt", "Pt"], "cartesian_positions_angstrom": [[2.987, 6.639, -18.25], [-8.71, 7.515, -18.134], [0.822, 3.571, -18.219], [-1.96, 3.127, -18.23], [-9.36, 10.148, -18.189], [0.199, 6.194, -18.231], [-2.579, 5.778, -18.164], [-6.573, 10.565, -18.111], [-8.111, 4.867, -18.066], [-11.494, 7.07, -18.149], [-5.351, 5.323, -18.059], [-4.767, 2.704, -18.11], [-5.916, 7.95, -17.99], [-3.177, 8.382, -17.934], [-3.537, 4.188, -16.399], [-0.226, 2.081, -16.174], [-7.061, 6.444, -16.051], [-10.444, 8.612, -16.133], [-0.94, 4.615, -16.168], [-3.005, 1.647, -16.159], [-1.522, 7.292, -16.091], [-8.257, 11.677, -16.117], [-7.624, 9.045, -16.042], [-9.921, 6.021, -16.046], [1.898, 5.088, -16.141], [-4.867, 9.438, -15.913], [-4.304, 6.72, -15.815], [-6.33, 3.841, -15.762], [0.126, 6.162, -14.41], [-6.098, 8.003, -14.288], [-11.554, 7.237, -14.355], [-8.331, 5.099, -14.249], [-1.821, 3.094, -14.349], [-9.285, 10.058, -14.291], [-3.024, 8.216, -14.238], [-4.496, 4.773, -14.036], [3.27, 6.587, -14.022], [-2.252, 1.874, -12.036], [-2.207, 7.532, -11.899], [-10.776, 7.671, -11.833], [-6.488, 7.68, -11.756], [-0.103, 0.272, -11.674], [-8.645, 6.234, -11.601], [-4.359, 6.148, -11.588], [0.04, 4.814, -9.928], [-2.178, 9.053, -9.75], [-8.712, 10.758, -9.736], [-8.62, 4.546, -9.657], [-4.324, 4.449, -9.65], [-6.535, 9.297, -9.638], [2.025, 3.198, -9.644], [-1.94, 3.202, -9.619], [0.021, 6.052, -7.632], [-4.321, 6.095, -7.564], [-6.485, 7.652, -7.57], [-10.816, 7.66, -7.577], [-2.159, 1.545, -7.573], [-8.654, 6.146, -7.531], [-2.16, 7.602, -7.548], [-0.012, 0.031, -7.538], [-8.647, 4.586, -5.405], [-4.324, 4.586, -5.405], [-8.647, 10.701, -5.405], [0.0, 4.586, -5.405], [-6.486, 9.172, -5.405], [-6.486, 3.057, -5.405], [2.162, 3.057, -5.405], [-2.162, 3.057, -5.405], [-6.486, 7.643, -3.243], [-2.162, 7.643, -3.243], [-10.809, 7.643, -3.243], [-2.162, 1.529, -3.243], [-8.647, 6.115, -3.243], [-4.324, 6.115, -3.243], [-12.971, 6.115, -3.243], [0.0, 6.115, -3.243], [-8.647, 4.586, -1.081], [-4.324, 4.586, -1.081], [-8.647, 10.701, -1.081], [0.0, 4.586, -1.081], [-6.486, 9.172, -1.081], [-6.486, 3.057, -1.081], [-10.809, 9.172, -1.081], [-2.162, 3.057, -1.081], [-6.486, 7.643, 1.081], [-2.162, 7.643, 1.081], [-10.809, 7.643, 1.081], [-2.162, 1.529, 1.081], [-8.647, 6.115, 1.081], [-4.324, 6.115, 1.081], [-12.971, 6.115, 1.081], [0.0, 6.115, 1.081], [-8.647, 4.586, 3.243], [-4.324, 4.586, 3.243], [-8.647, 10.701, 3.243], [0.0, 4.586, 3.243], [-6.486, 9.172, 3.243], [-6.486, 3.057, 3.243], [-10.809, 9.172, 3.243], [-2.162, 3.057, 3.243], [-6.486, 7.643, 5.405], [-2.162, 7.643, 5.405], [-10.809, 7.643, 5.405], [-2.162, 1.529, 5.405], [-8.647, 6.115, 5.405], [-4.324, 6.115, 5.405], [-12.971, 6.115, 5.405], [0.0, 6.115, 5.405], [-6.532, 3.116, 7.513], [0.006, 4.535, 7.524], [-2.186, 3.072, 7.52], [-4.338, 4.593, 7.565], [-8.592, 10.697, 7.576], [-10.757, 9.17, 7.566], [-8.701, 4.602, 7.593], [-6.472, 9.056, 7.658], [-0.074, 6.16, 9.564], [-4.466, 6.277, 9.603], [-2.144, 1.407, 9.603], [-2.198, 7.652, 9.648], [-12.824, 6.163, 9.672], [-8.549, 6.116, 9.796], [-10.723, 7.733, 9.817], [-6.548, 7.748, 9.928], [-2.249, 3.079, 11.529], [-6.548, 3.24, 11.628], [2.207, 3.513, 11.644], [-4.326, 4.622, 11.761], [-0.168, 4.66, 11.769], [-8.825, 4.354, 11.831], [-8.518, 10.937, 12.031], [-2.492, 1.741, 14.008], [-7.076, 6.705, 14.286], [-1.913, 8.137, 14.268], [-0.869, 5.093, 14.259], [-7.691, 9.694, 14.328], [-4.964, 10.195, 14.368], [-3.983, 4.888, 14.315], [-12.798, 6.168, 14.365], [-10.772, 9.104, 14.391], [0.13, 6.811, 15.778], [-2.178, 3.626, 15.794], [-8.888, 8.006, 15.906], [-6.114, 8.513, 15.967], [-2.673, 6.293, 15.914], [-6.675, 11.155, 16.077], [-9.459, 10.642, 16.09], [-4.918, 3.291, 16.089], [-5.426, 5.906, 16.13], [-3.457, 8.942, 16.136], [0.618, 4.15, 16.073], [-8.269, 5.43, 16.212], [-11.696, 7.566, 16.165], [-1.388, 1.002, 16.177], [-1.026, 5.222, 17.933], [-3.764, 4.797, 18.033], [-5.059, 10.003, 18.153], [-7.171, 7.007, 18.185], [-3.206, 2.165, 18.07], [-1.652, 7.82, 18.113], [-7.819, 9.578, 18.176], [-9.946, 6.537, 18.184], [-12.768, 6.072, 18.156], [-10.575, 9.144, 18.165], [1.71, 5.65, 18.117], [-4.416, 7.398, 18.196], [-6.573, 4.353, 18.206], [-0.42, 2.612, 18.145], [-5.496, 5.884, 20.219], [-3.35, 8.932, 20.215], [-6.122, 8.504, 20.233], [-8.881, 8.064, 20.209], [-8.271, 5.442, 20.221], [-6.736, 11.12, 20.204], [-9.529, 10.679, 20.18], [0.656, 4.128, 20.119], [-11.667, 7.62, 20.174], [-1.511, 1.073, 20.122], [0.023, 6.746, 20.087], [-2.728, 6.311, 20.127], [-2.112, 3.704, 20.069], [-4.885, 3.265, 20.132], [-7.184, 6.974, 22.286], [-5.028, 10.026, 22.259], [-7.811, 9.598, 22.231], [-10.602, 9.152, 22.188], [-9.962, 6.531, 22.224], [-12.758, 6.102, 22.184], [1.74, 5.661, 22.128], [-1.046, 5.218, 22.096], [-0.415, 2.598, 22.14], [-3.204, 2.168, 22.12], [-1.653, 7.851, 22.182], [-4.428, 7.409, 22.258], [-3.818, 4.782, 22.161], [-6.588, 4.354, 22.25], [-8.875, 8.067, 24.248], [-6.723, 11.114, 24.254], [-9.512, 10.684, 24.189], [0.655, 4.126, 24.151], [-11.661, 7.622, 24.201], [-1.484, 1.072, 24.145], [0.035, 6.745, 24.129], [-2.73, 6.312, 24.179], [-2.126, 3.692, 24.131], [-4.91, 3.254, 24.23], [-3.351, 8.922, 24.314], [-6.108, 8.499, 24.319], [-5.489, 5.89, 24.314], [-8.266, 5.447, 24.295]]}, "structure_relaxed_in_r2scan": {"lattice_angstrom": [[4.324, 6.115, 0.0], [-12.971, 6.115, 0.0], [-1.264, -0.965, 44.359]], "species": ["Pt", "Pt", "Pt", "Pt", "Pt", "Pt", "Pt", "Pt", "Pt", "Pt", "Pt", "Pt", "Pt", "Pt", "Zn", "Pt", "Pt", "Pt", "Pt", "Pt", "Pt", "Pt", "Pt", "Pt", "Pt", "Pt", "Pt", "Pt", "Te", "Zn", "Zn", "Te", "Zn", "Te", "Zn", "Te", "Pt", "Te", "Te", "Te", "Te", "Zn", "Zn", "Zn", "Te", "Zn", "Te", "Te", "Te", "Zn", "Zn", "Zn", "Zn", "Zn", "Te", "Te", "Te", "Zn", "Te", "Zn", "Te", "Te", "Te", "Te", "Zn", "Zn", "Zn", "Zn", "Te", "Te", "Te", "Te", "Zn", "Zn", "Zn", "Zn", "Te", "Te", "Te", "Te", "Zn", "Zn", "Zn", "Zn", "Te", "Te", "Te", "Te", "Zn", "Zn", "Zn", "Zn", "Te", "Te", "Te", "Te", "Zn", "Zn", "Zn", "Zn", "Te", "Te", "Te", "Te", "Zn", "Zn", "Zn", "Zn", "Zn", "Te", "Zn", "Te", "Te", "Zn", "Te", "Zn", "Zn", "Zn", "Te", "Te", "Zn", "Zn", "Te", "Te", "Zn", "Zn", "Zn", "Te", "Te", "Te", "Te", "Te", "Te", "Te", "Zn", "Zn", "Zn", "Zn", "Zn", "Te", "Pt", "Pt", "Pt", "Pt", "Pt", "Pt", "Pt", "Pt", "Pt", "Pt", "Pt", "Pt", "Pt", "Pt", "Pt", "Pt", "Pt", "Pt", "Pt", "Pt", "Pt", "Pt", "Pt", "Pt", "Pt", "Pt", "Pt", "Pt", "Pt", "Pt", "Pt", "Pt", "Pt", "Pt", "Pt", "Pt", "Pt", "Pt", "Pt", "Pt", "Pt", "Pt", "Pt", "Pt", "Pt", "Pt", "Pt", "Pt", "Pt", "Pt", "Pt", "Pt", "Pt", "Pt", "Pt", "Pt", "Pt", "Pt", "Pt", "Pt", "Pt", "Pt", "Pt", "Pt", "Pt", "Pt", "Pt", "Pt", "Pt", "Pt"], "cartesian_positions_angstrom": [[2.996, 6.643, -18.265], [-8.706, 7.516, -18.149], [0.828, 3.575, -18.241], [-1.948, 3.132, -18.228], [-9.364, 10.146, -18.19], [0.206, 6.195, -18.207], [-2.589, 5.78, -18.17], [-6.572, 10.558, -18.138], [-8.111, 4.87, -18.081], [-11.483, 7.074, -18.156], [-5.346, 5.32, -18.063], [-4.77, 2.711, -18.115], [-5.923, 7.948, -18.008], [-3.172, 8.382, -17.937], [-3.546, 4.191, -16.391], [-0.228, 2.074, -16.206], [-7.035, 6.428, -16.07], [-10.47, 8.616, -16.13], [-0.956, 4.603, -16.17], [-2.992, 1.663, -16.178], [-1.53, 7.287, -16.099], [-8.24, 11.681, -16.138], [-7.625, 9.027, -16.066], [-9.93, 6.045, -16.067], [1.921, 5.101, -16.187], [-4.887, 9.449, -15.946], [-4.286, 6.722, -15.83], [-6.339, 3.817, -15.769], [0.147, 6.151, -14.457], [-6.082, 7.99, -14.301], [-11.568, 7.232, -14.345], [-8.357, 5.112, -14.281], [-1.849, 3.097, -14.344], [-9.285, 10.07, -14.333], [-3.014, 8.189, -14.212], [-4.535, 4.793, -14.021], [3.254, 6.611, -14.009], [-2.28, 1.876, -12.013], [-2.218, 7.513, -11.865], [-10.788, 7.674, -11.812], [-6.505, 7.698, -11.757], [-0.106, 0.271, -11.695], [-8.653, 6.242, -11.593], [-4.388, 6.164, -11.555], [0.051, 4.816, -9.921], [-2.189, 9.047, -9.754], [-8.715, 10.764, -9.735], [-8.617, 4.552, -9.651], [-4.322, 4.432, -9.645], [-6.534, 9.308, -9.641], [2.029, 3.199, -9.625], [-1.916, 3.188, -9.636], [0.021, 6.052, -7.633], [-4.322, 6.089, -7.575], [-6.483, 7.657, -7.572], [-10.814, 7.659, -7.568], [-2.157, 1.549, -7.567], [-8.651, 6.148, -7.534], [-2.161, 7.6, -7.543], [-0.015, 0.033, -7.541], [-8.647, 4.586, -5.405], [-4.324, 4.586, -5.405], [-8.647, 10.701, -5.405], [0.0, 4.586, -5.405], [-6.486, 9.172, -5.405], [-6.486, 3.057, -5.405], [2.162, 3.057, -5.405], [-2.162, 3.057, -5.405], [-6.486, 7.643, -3.243], [-2.162, 7.643, -3.243], [-10.809, 7.643, -3.243], [-2.162, 1.529, -3.243], [-8.647, 6.115, -3.243], [-4.324, 6.115, -3.243], [-12.971, 6.115, -3.243], [0.0, 6.115, -3.243], [-8.647, 4.586, -1.081], [-4.324, 4.586, -1.081], [-8.647, 10.701, -1.081], [0.0, 4.586, -1.081], [-6.486, 9.172, -1.081], [-6.486, 3.057, -1.081], [-10.809, 9.172, -1.081], [-2.162, 3.057, -1.081], [-6.486, 7.643, 1.081], [-2.162, 7.643, 1.081], [-10.809, 7.643, 1.081], [-2.162, 1.529, 1.081], [-8.647, 6.115, 1.081], [-4.324, 6.115, 1.081], [-12.971, 6.115, 1.081], [0.0, 6.115, 1.081], [-8.647, 4.586, 3.243], [-4.324, 4.586, 3.243], [-8.647, 10.701, 3.243], [0.0, 4.586, 3.243], [-6.486, 9.172, 3.243], [-6.486, 3.057, 3.243], [-10.809, 9.172, 3.243], [-2.162, 3.057, 3.243], [-6.486, 7.643, 5.405], [-2.162, 7.643, 5.405], [-10.809, 7.643, 5.405], [-2.162, 1.529, 5.405], [-8.647, 6.115, 5.405], [-4.324, 6.115, 5.405], [-12.971, 6.115, 5.405], [0.0, 6.115, 5.405], [-6.536, 3.122, 7.513], [0.007, 4.534, 7.522], [-2.189, 3.07, 7.526], [-4.337, 4.599, 7.569], [-8.589, 10.697, 7.572], [-10.752, 9.169, 7.574], [-8.705, 4.601, 7.591], [-6.473, 9.046, 7.663], [-0.077, 6.154, 9.565], [-4.465, 6.284, 9.606], [-2.146, 1.403, 9.6], [-2.191, 7.656, 9.641], [-12.819, 6.168, 9.67], [-8.534, 6.1, 9.803], [-10.714, 7.732, 9.815], [-6.548, 7.744, 9.925], [-2.245, 3.095, 11.51], [-6.53, 3.254, 11.611], [2.208, 3.504, 11.656], [-4.321, 4.638, 11.767], [-0.16, 4.654, 11.757], [-8.836, 4.302, 11.794], [-8.518, 10.933, 12.003], [-2.488, 1.759, 14.025], [-7.06, 6.715, 14.337], [-1.896, 8.13, 14.316], [-0.84, 5.063, 14.255], [-7.688, 9.722, 14.33], [-4.941, 10.19, 14.345], [-3.977, 4.874, 14.336], [-12.817, 6.168, 14.356], [-10.779, 9.132, 14.419], [0.107, 6.806, 15.787], [-2.158, 3.64, 15.829], [-8.878, 8.02, 15.925], [-6.109, 8.523, 15.979], [-2.701, 6.305, 15.956], [-6.661, 11.164, 16.084], [-9.438, 10.652, 16.105], [-4.902, 3.296, 16.129], [-5.418, 5.9, 16.171], [-3.47, 8.953, 16.156], [0.607, 4.152, 16.11], [-8.29, 5.432, 16.217], [-11.699, 7.568, 16.169], [-1.379, 1.005, 16.204], [-1.017, 5.222, 17.97], [-3.768, 4.801, 18.063], [-5.062, 10.0, 18.149], [-7.189, 7.012, 18.175], [-3.205, 2.162, 18.085], [-1.651, 7.82, 18.13], [-7.805, 9.581, 18.195], [-9.95, 6.534, 18.214], [-12.745, 6.071, 18.168], [-10.556, 9.144, 18.164], [1.72, 5.653, 18.142], [-4.42, 7.404, 18.24], [-6.583, 4.353, 18.231], [-0.413, 2.616, 18.183], [-5.5, 5.884, 20.212], [-3.348, 8.929, 20.218], [-6.121, 8.506, 20.234], [-8.872, 8.065, 20.226], [-8.274, 5.441, 20.222], [-6.725, 11.119, 20.216], [-9.522, 10.681, 20.185], [0.662, 4.131, 20.136], [-11.664, 7.624, 20.173], [-1.508, 1.075, 20.13], [0.026, 6.748, 20.113], [-2.718, 6.304, 20.153], [-2.122, 3.705, 20.095], [-4.883, 3.262, 20.146], [-7.177, 6.976, 22.269], [-5.025, 10.024, 22.257], [-7.805, 9.6, 22.218], [-10.603, 9.154, 22.174], [-9.961, 6.53, 22.213], [-12.761, 6.101, 22.168], [1.738, 5.664, 22.123], [-1.049, 5.214, 22.105], [-0.418, 2.592, 22.127], [-3.206, 2.176, 22.124], [-1.656, 7.853, 22.189], [-4.431, 7.408, 22.222], [-3.823, 4.786, 22.169], [-6.59, 4.357, 22.217], [-8.894, 8.072, 24.207], [-6.729, 11.119, 24.22], [-9.52, 10.694, 24.158], [0.644, 4.132, 24.122], [-11.673, 7.626, 24.162], [-1.498, 1.084, 24.119], [0.021, 6.752, 24.114], [-2.742, 6.322, 24.167], [-2.131, 3.705, 24.12], [-4.921, 3.266, 24.203], [-3.373, 8.925, 24.273], [-6.121, 8.498, 24.289], [-5.502, 5.906, 24.266], [-8.263, 5.449, 24.263]]}}, {"contact_face": "(111)", "contact_strains_percent": [7.0, 0.3], "area_angstrom2": 79.3, "formula": "Pt74Te36Zn37", "electron_barrier_eV": 1.05, "hole_barrier_eV": 0.91, "interface_energy_J_per_m2": 0.46, "rough_electron_barriers_at_the_semiconductors_upper_and_lower_faces_from_the_field_in_its_middle_eV": [1.19, 0.91], "k_mesh": [4, 4, 1], "largest_force_eV_per_angstrom": 0.051, "relaxation_settled": true, "thickest_mixed_layer_angstrom": 2.2, "contact_atoms": 74, "contact_atoms_over_3.6_angstrom_from_the_semiconductors": 40, "structure_from_the_learned_potential": {"lattice_angstrom": [[4.324, 6.115, 0.0], [-8.647, 6.115, 0.0], [0.543, 1.321, 40.801]], "species": ["Pt", "Pt", "Pt", "Pt", "Pt", "Pt", "Pt", "Pt", "Pt", "Pt", "Pt", "Zn", "Pt", "Pt", "Zn", "Pt", "Pt", "Pt", "Pt", "Pt", "Pt", "Pt", "Zn", "Zn", "Te", "Te", "Te", "Te", "Te", "Te", "Zn", "Zn", "Zn", "Zn", "Te", "Te", "Te", "Zn", "Zn", "Te", "Te", "Te", "Zn", "Zn", "Zn", "Te", "Te", "Te", "Zn", "Zn", "Zn", "Te", "Te", "Te", "Zn", "Zn", "Zn", "Te", "Te", "Te", "Zn", "Zn", "Zn", "Te", "Te", "Te", "Zn", "Zn", "Zn", "Te", "Te", "Te", "Zn", "Zn", "Zn", "Te", "Te", "Zn", "Zn", "Te", "Zn", "Zn", "Zn", "Zn", "Te", "Te", "Te", "Te", "Te", "Te", "Pt", "Pt", "Pt", "Pt", "Zn", "Pt", "Pt", "Pt", "Pt", "Pt", "Zn", "Pt", "Zn", "Pt", "Pt", "Pt", "Pt", "Pt", "Pt", "Pt", "Pt", "Pt", "Pt", "Pt", "Pt", "Pt", "Pt", "Pt", "Pt", "Pt", "Pt", "Pt", "Pt", "Pt", "Pt", "Pt", "Pt", "Pt", "Pt", "Pt", "Pt", "Pt", "Pt", "Pt", "Pt", "Pt", "Pt", "Pt", "Pt", "Pt", "Pt", "Pt", "Pt", "Pt", "Pt", "Pt", "Pt"], "cartesian_positions_angstrom": [[-1.69, 8.753, -16.131], [-6.302, 5.436, -16.17], [-4.07, 7.271, -16.161], [-4.555, 9.989, -16.169], [-0.515, 0.509, -16.166], [-6.877, 8.176, -16.145], [-1.054, 6.091, -16.112], [-3.614, 4.533, -16.097], [1.496, 4.876, -16.108], [1.184, 7.772, -16.087], [-0.917, 3.296, -16.076], [-7.833, 5.635, -14.16], [-2.657, 6.406, -13.96], [-5.436, 4.028, -13.91], [-0.169, 4.822, -13.925], [2.248, 3.413, -13.891], [-5.448, 6.813, -13.851], [2.425, 6.094, -13.854], [-2.66, 3.667, -13.801], [-3.682, 9.158, -13.821], [-0.05, 7.416, -13.703], [-0.185, 2.204, -13.679], [-4.064, 5.294, -12.236], [-4.947, 10.74, -12.241], [-1.963, 8.241, -12.169], [-2.282, 1.819, -12.083], [-6.898, 7.817, -11.97], [0.0, 4.754, -9.922], [-4.276, 4.658, -9.711], [-4.338, 10.669, -9.716], [2.033, 3.162, -9.588], [-2.113, 9.263, -9.584], [-2.051, 3.227, -9.526], [0.006, 6.022, -7.624], [2.14, 7.627, -7.566], [-6.505, 7.634, -7.559], [-2.126, 7.628, -7.56], [4.3, 6.141, -7.536], [-4.315, 6.169, -7.515], [-4.324, 4.586, -5.405], [-4.324, 10.701, -5.405], [0.0, 4.586, -5.405], [-2.162, 9.172, -5.405], [-6.486, 9.172, -5.405], [-2.162, 3.057, -5.405], [-2.162, 7.643, -3.243], [-6.486, 7.643, -3.243], [-2.162, 1.529, -3.243], [-4.324, 6.115, -3.243], [-8.647, 6.115, -3.243], [0.0, 6.115, -3.243], [-4.324, 4.586, -1.081], [-4.324, 10.701, -1.081], [0.0, 4.586, -1.081], [-2.162, 9.172, -1.081], [-6.486, 9.172, -1.081], [-2.162, 3.057, -1.081], [-2.162, 7.643, 1.081], [-6.486, 7.643, 1.081], [-2.162, 1.529, 1.081], [-4.324, 6.115, 1.081], [-8.647, 6.115, 1.081], [0.0, 6.115, 1.081], [-4.324, 4.586, 3.243], [-4.324, 10.701, 3.243], [0.0, 4.586, 3.243], [-2.162, 9.172, 3.243], [-6.486, 9.172, 3.243], [-2.162, 3.057, 3.243], [-2.162, 7.643, 5.405], [-6.486, 7.643, 5.405], [-2.162, 1.529, 5.405], [-4.324, 6.115, 5.405], [-8.647, 6.115, 5.405], [0.0, 6.115, 5.405], [-0.03, 4.55, 7.53], [-4.31, 10.668, 7.53], [2.153, 3.078, 7.531], [-2.144, 9.15, 7.599], [-4.318, 4.604, 7.607], [-2.192, 2.982, 7.631], [-0.039, 0.134, 9.509], [0.056, 6.228, 9.537], [-4.275, 6.237, 9.721], [-6.501, 7.697, 9.706], [-2.085, 7.723, 9.852], [-2.148, 1.574, 9.868], [-4.094, 4.122, 11.704], [-0.126, 4.47, 11.712], [-4.147, 10.724, 11.733], [2.221, 3.216, 11.764], [-3.935, 7.875, 11.896], [-2.201, 4.35, 13.501], [-4.818, 5.731, 13.543], [-2.332, 7.032, 13.692], [0.259, 6.016, 13.694], [2.83, 5.032, 13.691], [0.291, 2.847, 13.716], [-0.205, 8.697, 13.717], [-7.598, 6.377, 13.716], [-1.955, 1.547, 13.762], [-2.785, 9.761, 13.721], [-5.537, 8.192, 13.868], [-1.493, 5.79, 15.875], [-4.209, 6.944, 15.876], [-3.825, 4.188, 15.876], [-4.638, 9.695, 15.836], [-1.207, 3.037, 15.918], [1.232, 4.637, 15.893], [0.817, 7.459, 15.917], [3.582, 6.372, 15.894], [-7.046, 7.976, 15.899], [-1.88, 8.528, 15.908], [-6.49, 5.196, 15.897], [-2.808, 2.883, 18.114], [-3.153, 5.652, 18.102], [-5.929, 6.746, 18.097], [-0.065, 1.738, 18.101], [-0.835, 7.307, 18.14], [-3.574, 8.443, 18.076], [2.332, 3.406, 18.054], [-0.418, 4.528, 18.139], [-5.508, 3.987, 18.126], [-3.937, 11.196, 18.092], [1.925, 6.195, 18.082], [-2.116, 4.418, 20.311], [-2.48, 7.184, 20.276], [-5.253, 8.267, 20.25], [0.658, 3.241, 20.269], [-0.125, 8.835, 20.305], [-2.893, 9.935, 20.286], [2.996, 4.922, 20.263], [0.28, 6.037, 20.303], [-4.837, 5.493, 20.305], [-7.591, 6.584, 20.267], [-1.724, 1.611, 20.251], [-1.382, 5.925, 22.502], [-1.795, 8.67, 22.472], [-4.614, 9.757, 22.43], [1.306, 4.747, 22.471], [-3.764, 4.234, 22.514], [-6.548, 5.301, 22.478], [3.69, 6.449, 22.403], [1.013, 7.554, 22.464], [-4.114, 7.008, 22.424], [-6.926, 8.067, 22.448], [-1.043, 3.136, 22.43]]}, "structure_relaxed_in_r2scan": {"lattice_angstrom": [[4.324, 6.115, 0.0], [-8.647, 6.115, 0.0], [0.594, 1.376, 40.753]], "species": ["Pt", "Pt", "Pt", "Pt", "Pt", "Pt", "Pt", "Pt", "Pt", "Pt", "Pt", "Zn", "Pt", "Pt", "Zn", "Pt", "Pt", "Pt", "Pt", "Pt", "Pt", "Pt", "Zn", "Zn", "Te", "Te", "Te", "Te", "Te", "Te", "Zn", "Zn", "Zn", "Zn", "Te", "Te", "Te", "Zn", "Zn", "Te", "Te", "Te", "Zn", "Zn", "Zn", "Te", "Te", "Te", "Zn", "Zn", "Zn", "Te", "Te", "Te", "Zn", "Zn", "Zn", "Te", "Te", "Te", "Zn", "Zn", "Zn", "Te", "Te", "Te", "Zn", "Zn", "Zn", "Te", "Te", "Te", "Zn", "Zn", "Zn", "Te", "Te", "Zn", "Zn", "Te", "Zn", "Zn", "Zn", "Zn", "Te", "Te", "Te", "Te", "Te", "Te", "Pt", "Pt", "Pt", "Pt", "Zn", "Pt", "Pt", "Pt", "Pt", "Pt", "Zn", "Pt", "Zn", "Pt", "Pt", "Pt", "Pt", "Pt", "Pt", "Pt", "Pt", "Pt", "Pt", "Pt", "Pt", "Pt", "Pt", "Pt", "Pt", "Pt", "Pt", "Pt", "Pt", "Pt", "Pt", "Pt", "Pt", "Pt", "Pt", "Pt", "Pt", "Pt", "Pt", "Pt", "Pt", "Pt", "Pt", "Pt", "Pt", "Pt", "Pt", "Pt", "Pt", "Pt", "Pt", "Pt", "Pt"], "cartesian_positions_angstrom": [[-1.77, 8.705, -16.104], [-6.375, 5.38, -16.158], [-4.122, 7.207, -16.157], [-4.579, 9.915, -16.164], [-0.548, 0.445, -16.191], [-6.931, 8.121, -16.115], [-1.065, 6.072, -16.095], [-3.617, 4.524, -16.058], [1.49, 4.83, -16.088], [1.192, 7.733, -16.056], [-0.922, 3.258, -16.023], [-7.867, 5.771, -14.146], [-2.667, 6.43, -13.978], [-5.321, 4.028, -13.975], [-0.132, 4.861, -13.926], [2.367, 3.347, -13.913], [-5.445, 6.798, -13.849], [2.388, 6.104, -13.875], [-2.602, 3.671, -13.774], [-3.565, 9.314, -13.832], [-0.041, 7.498, -13.705], [-0.117, 2.246, -13.611], [-4.04, 5.288, -12.224], [-4.935, 10.779, -12.245], [-1.982, 8.227, -12.158], [-2.252, 1.809, -12.073], [-6.833, 7.828, -11.936], [-0.01, 4.746, -9.936], [-4.284, 4.635, -9.694], [-4.342, 10.683, -9.705], [2.04, 3.19, -9.574], [-2.13, 9.25, -9.592], [-2.055, 3.219, -9.525], [-0.002, 5.997, -7.649], [2.132, 7.62, -7.556], [-6.507, 7.635, -7.554], [-2.126, 7.624, -7.552], [4.295, 6.147, -7.537], [-4.316, 6.166, -7.532], [-4.324, 4.586, -5.405], [-4.324, 10.701, -5.405], [0.0, 4.586, -5.405], [-2.162, 9.172, -5.405], [-6.486, 9.172, -5.405], [-2.162, 3.057, -5.405], [-2.162, 7.643, -3.243], [-6.486, 7.643, -3.243], [-2.162, 1.529, -3.243], [-4.324, 6.115, -3.243], [-8.647, 6.115, -3.243], [0.0, 6.115, -3.243], [-4.324, 4.586, -1.081], [-4.324, 10.701, -1.081], [0.0, 4.586, -1.081], [-2.162, 9.172, -1.081], [-6.486, 9.172, -1.081], [-2.162, 3.057, -1.081], [-2.162, 7.643, 1.081], [-6.486, 7.643, 1.081], [-2.162, 1.529, 1.081], [-4.324, 6.115, 1.081], [-8.647, 6.115, 1.081], [0.0, 6.115, 1.081], [-4.324, 4.586, 3.243], [-4.324, 10.701, 3.243], [0.0, 4.586, 3.243], [-2.162, 9.172, 3.243], [-6.486, 9.172, 3.243], [-2.162, 3.057, 3.243], [-2.162, 7.643, 5.405], [-6.486, 7.643, 5.405], [-2.162, 1.529, 5.405], [-4.324, 6.115, 5.405], [-8.647, 6.115, 5.405], [0.0, 6.115, 5.405], [-0.052, 4.585, 7.541], [-4.322, 10.701, 7.536], [2.133, 3.124, 7.507], [-2.188, 9.147, 7.615], [-4.317, 4.572, 7.572], [-2.174, 2.964, 7.65], [-0.062, 0.199, 9.495], [0.005, 6.288, 9.539], [-4.246, 6.366, 9.47], [-6.492, 7.735, 9.64], [-2.089, 7.834, 9.942], [-2.179, 1.608, 9.893], [-3.997, 4.436, 11.798], [-0.097, 4.461, 11.765], [-4.136, 10.877, 11.821], [2.356, 3.242, 11.657], [-3.917, 7.216, 11.925], [-2.12, 4.184, 13.565], [-5.253, 5.541, 13.718], [-2.219, 6.949, 13.741], [0.276, 6.086, 13.71], [2.737, 4.889, 13.784], [0.55, 2.968, 13.794], [-0.178, 8.795, 13.736], [-7.864, 6.392, 13.807], [-1.814, 1.51, 13.823], [-2.933, 9.483, 13.623], [-5.478, 8.14, 13.798], [-1.5, 5.784, 15.927], [-4.239, 6.891, 15.858], [-3.813, 4.187, 15.897], [-4.655, 9.632, 15.852], [-1.135, 3.017, 15.939], [1.19, 4.64, 15.961], [0.835, 7.492, 15.924], [3.484, 6.324, 15.974], [-6.981, 7.92, 15.927], [-1.891, 8.53, 15.894], [-6.637, 5.132, 15.947], [-2.761, 2.896, 18.115], [-3.156, 5.638, 18.122], [-5.93, 6.687, 18.106], [-0.031, 1.716, 18.103], [-0.811, 7.319, 18.138], [-3.564, 8.388, 18.044], [2.337, 3.374, 18.075], [-0.421, 4.526, 18.179], [-5.503, 3.949, 18.118], [-3.992, 11.15, 18.115], [1.881, 6.198, 18.113], [-2.098, 4.444, 20.344], [-2.454, 7.182, 20.278], [-5.235, 8.231, 20.23], [0.689, 3.232, 20.277], [-0.079, 8.852, 20.309], [-2.897, 9.897, 20.258], [2.958, 4.914, 20.267], [0.281, 6.062, 20.328], [-4.826, 5.457, 20.305], [-7.59, 6.554, 20.259], [-1.696, 1.629, 20.25], [-1.373, 5.953, 22.531], [-1.78, 8.672, 22.445], [-4.619, 9.751, 22.406], [1.307, 4.77, 22.479], [-3.738, 4.261, 22.559], [-6.554, 5.284, 22.444], [3.69, 6.446, 22.37], [1.052, 7.589, 22.462], [-4.114, 7.002, 22.407], [-6.888, 8.057, 22.417], [-1.001, 3.162, 22.422]]}}], "notes_on_the_results": {"notes": ["in 3 of its 4 cells the two crystals have mixed, so the interface isn't abrupt: the barrier there is that of the mixed layer found, and not of the contact's own crystal and face, and the interface energy includes the heat of that reaction, as far as this thin cell and short search let it go", "the search could add or remove atoms at the chemical potentials given, as if from a reservoir, and the interface energy includes what that gained; had the two crystals been their only source, with pure elements left over, the same cells would give 0.46 J/m², or less if those elements reacted in turn", "the calculated gap is 0.2 to 0.4 eV narrower than the measured one"]}, "run_times": ["structure search with the learned potential PET-MAD, 8 runs (147 to 210 atoms): 701 to 1,390 s each on 16 vCPUs (AMD EPYC).", "r²SCAN relaxation in our DFT code, 2 runs (147 to 152 atoms): 436 to 731 s each on 16 vCPUs (AMD EPYC).", "r²SCAN single point in our DFT code (152 atoms): 207 s on 60 vCPUs (AMD EPYC).", "r²SCAN relaxation in our DFT code, 2 runs (194 to 210 atoms): 484 to 496 s each on 60 vCPUs (AMD EPYC).", "r²SCAN single point in our DFT code, 3 runs (147 to 210 atoms): 233 to 412 s each on 60 vCPUs (AMD EPYC)."]}